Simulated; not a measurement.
{"formula": "ZnIn2SnP4", "space_group": "I-42m", "property": "Raman spectrum", "method": {"name": "harmonic modes at Γ, from force constants, Born charges and Raman tensors by perturbation theory in r²SCAN, with Placzek's formula for a powder's areas at 532 nm and 300 K, off resonance", "program": "The DFT code, with our own scripts for the modes, their symmetries and their areas", "known_error": "In our tests on 40 insulators, half of 110 measured Raman lines were met within 1.4%, and nine in ten within 7%; the line of largest area was the one that is measured strongest in 8 of 10 crystals (whose spectra we took from memory), and no efficiency was set against a measured one."}, "notes": ["Strongest means of largest area. Widths aren't calculated, and a narrow line may stand taller.", "Only a few kinds of bond are examined in naming a mode's motion, so it may also stretch others.", "Polar modes are given at their transverse frequencies, with only the Raman area that is scattered within about 15 cm⁻¹ of those. Their longitudinal and oblique waves scatter at other frequencies, and are left out of the lines, the total and the shares.", "The values leave out spin–orbit coupling."], "caution": "Some of these results are doubtful; see the notes after them.", "structure": {"cell": {"a": 5.775, "c": 11.587}, "sites": [["Zn", "2a", 0, 0, 0], ["In", "4d", 0, 0.5, 0.25], ["Sn", "2b", 0, 0, 0.5], ["P", "8i", 0.2401, 0.2401, 0.1189]], "relaxed_in": "r²SCAN", "starting_structure": "a calculated one, made by putting other elements into a structure from the Materials Project or the Crystallography Open Database and relaxing it with the learned potential PET-OMat"}, "values": {"lines_allowed_by_symmetry": 14, "strongest_line_cm-1": 296, "strongest_line_percent_of_area": 64, "strongest_line_efficiency_1e-9_per_cm_per_sr": 5900, "total_efficiency_1e-9_per_cm_per_sr": 9300, "lines": [{"frequency_cm-1": 77, "symmetry": "E", "area_percent_of_strongest": 2, "kinetic_energy_and_motion": "In 41%, Sn 24%, Zn 21%"}, {"frequency_cm-1": 85, "symmetry": "B1", "area_percent_of_strongest": "<1", "kinetic_energy_and_motion": "In 90%"}, {"frequency_cm-1": 99, "symmetry": "B2", "area_percent_of_strongest": 3, "kinetic_energy_and_motion": "Zn 48%, Sn 42%"}, {"frequency_cm-1": 106, "symmetry": "E", "area_percent_of_strongest": 6, "kinetic_energy_and_motion": "In 60%"}, {"frequency_cm-1": 166, "symmetry": "E", "area_percent_of_strongest": 4, "kinetic_energy_and_motion": "Zn 43%, In 33%, Sn 23%"}, {"frequency_cm-1": 190, "symmetry": "B2", "area_percent_of_strongest": "<1", "kinetic_energy_and_motion": "In 46%, Zn 28%, Sn 26%"}, {"frequency_cm-1": 296, "symmetry": "A1", "area_percent_of_strongest": 100, "kinetic_energy_and_motion": "P 100%; stretches Zn–P and Sn–P"}, {"frequency_cm-1": 304, "symmetry": "E", "area_percent_of_strongest": 6, "kinetic_energy_and_motion": "P 77%; stretches Zn–P"}, {"frequency_cm-1": 305, "symmetry": "B2", "area_percent_of_strongest": 3, "kinetic_energy_and_motion": "P 76%; stretches Zn–P"}, {"frequency_cm-1": 315, "symmetry": "E", "area_percent_of_strongest": 8, "kinetic_energy_and_motion": "P 86%"}, {"frequency_cm-1": 327, "symmetry": "E", "area_percent_of_strongest": 8, "kinetic_energy_and_motion": "P 87%; stretches Sn–P"}, {"frequency_cm-1": 330, "symmetry": "A1", "area_percent_of_strongest": "<1", "kinetic_energy_and_motion": "P 100%"}, {"frequency_cm-1": 339, "symmetry": "B2", "area_percent_of_strongest": 14, "kinetic_energy_and_motion": "P 90%; stretches Sn–P"}, {"frequency_cm-1": 354, "symmetry": "B1", "area_percent_of_strongest": 2, "kinetic_energy_and_motion": "P 90%"}], "optical_modes_by_where_symmetry_allows_them": {"Raman": "2A1 + 2B1", "Raman and infrared": "4B2 + 6E", "neither Raman nor infrared": "A2"}, "mean_electronic_permittivity": 10.15}, "ground_state": {"method": "r²SCAN", "program": "dft", "energy_above_hull_meV_per_atom": 8, "magnetic_order": "none"}, "notes_on_the_results": {"notes": ["In the vibration at 296 cm⁻¹, with the largest move of an atom taken as 0.1 Å, the first-order changes of length include +0.09 Å for Zn–P (2.40 Å long) and −0.07 Å for Sn–P (2.53 Å long).", "With a least direct gap of only 1.08 eV in r²SCAN, the Raman strengths are rough, and in our test a gap of 1.2 eV gave ZnO the wrong strongest line. They grow fast as a gap narrows, so any error in the gap shows in them, and a laser of 2.33 eV that is near the real gap, or above it, gives other strengths, by resonance.", "A separate calculation of its harmonic spectrum, by frozen waves, found no imaginary mode at its own wavevectors.", "The remaining notes are on the crystal's structure and ground state.", "At its size, the gap in r²SCAN is typically 20 to 40% too narrow, by our tests, and can be under half the real one."]}, "run_times": {"this_property": ["r²SCAN DFPT Γ-point phonons, permittivity and Born charges with their ground state (8 atoms, 147 k-points, 8×8×8 k-mesh for the density and further k-points of its own for the field's response): 92 s on 16 vCPUs (AMD EPYC).", "r²SCAN DFPT Raman tensors and χ⁽²⁾ with their ground state (8 atoms, 4×4×4 k-mesh, 9×9×9 k-mesh for the density and further k-points of its own for the field's response): 5.1 min on 16 vCPUs (AMD EPYC).", "Together these used 1.8 vCPU-hours."]}}